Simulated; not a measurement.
{"material": "A free film of tetragonal (P4₂/nmc) Hf0.5Zr0.5O2 with (100) faces, 8 layers of cations thick, in a 2×1 cell, at its crystal's own lattice, bare", "series": ["A free film of tetragonal (P4₂/nmc) Hf0.5Zr0.5O2 with (100) faces, 8 layers of cations thick, at its crystal's own lattice, bare. What changes is the cell, in which a larger one allows more reconstructions.", "A free film of a compound in the phase tetragonal (P4₂/nmc) with (100) faces, 8 layers of cations thick, in a 2×1 cell, at its crystal's own lattice, bare. What changes is the compound."], "method": "Plane-wave PAW DFT in VASP 6.6.1, with static nuclei and a 600 eV cutoff, on a neutral periodic film of Hf16Zr16O64 with 14 Å of vacuum and a dipole correction. It was cut from the crystal's r²SCAN+rVV10 structure (indexed on a cell of 3.580, 3.580 and 5.181 Å at 90.0°, 90.0° and 90.0°), with a face of 10.361 × 7.160 Å at 90.0°. Hf and Zr fill alternate planes, which cross the film. Energies are on a 1×1 k-mesh that is shifted off Γ. Levels are on a 1×2 one with Γ, which can miss a band's edge, and so are HSE06's energies, as differences from r²SCAN+rVV10's. One-shot HSE06 is HSE06's energy and levels on r²SCAN+rVV10's orbitals, without self-consistency. There is no vibrational energy, substrate or electrode. The learned potential PET-MAD, with an electrostatic term of ours, relaxed 624 arrangements of a face on 2 cuts of the crystal, with the inside held, and then 57 whole films. It also relaxed 12 starts made from the forms that like films take at another thickness or strain, in a smaller cell or in a like compound, or from its own with Hf and Zr exchanged. This film comes from such a start. With steps from PET-MAD, r²SCAN+rVV10 relaxed 7 structures, and this is the lowest that keeps the phase. The others ended +0.55, -2.74, -2.74, -2.97, -2.97 and -3.20 eV from it. One that only DFT keeps may have little or no barrier against leaving its phase. No larger cell was searched, and no other phase unless this film or a like one fell into it. Every atom was free, with no symmetry. The other functionals' values are single points on that structure and on its crystal's. By our own marks, a film keeps its phase if at most a twentieth of its middle layers' bonds break, as few are new, and as vectors they lie within 0.3 Å of the crystal's on average, and keep 40% of the differences between their lengths. A bond that moves by over 1.2 Å counts as broken.", "known_errors": ["r²SCAN+rVV10's bare surface energies, as means over Wulff shapes, against 17 measured on oxides, nearly all by calorimetry on powders: 28% off on average (our mark is 25%), and 7 are too large in size; the changes between them are 79% off (mark 50%), and 37 of 49 go the right way. This missed our marks. The measurements disagree too: monoclinic ZrO2 has 3.45 J/m² by its heat of solution (Radha et al., 2009), and 1.93 by that of adsorbing water (Drazin and Castro, 2015).", "r²SCAN+rVV10's shifts of the outer atoms, against 18 from diffraction on TiO2, Al2O3, MgO and ZnO: 64% off on average (our mark is 40%), and 12 are too large in size; 16 of 18 have the right sign. This missed our marks.", "The crystals' ionisation energies in HSE06, one-shot or self-consistent, against 9 from photoemission on oxides and GaN: 7% off on average (our mark is 10%), and 3 are too large in size; the changes between them are 71% off (mark 50%), and 24 of 27 go the right way. This missed our marks.", "A search with twice the effort, from another seed, found a lower form, by over 0.02 J/m², in 0 of 40 bare films that keep their phase. The largest gain was 0.00 J/m², or 0% of their mean surface energy.", "The records give the forms so found, but a film with no such start may have missed as much.", "In PBEsol, Quantum ESPRESSO's energies for each area differ from VASP's by 1.1% on average, in 82 of our bare films.", "On average over the 306 of our bare Hf0.5Zr0.5O2 films that had both, one-shot HSE06 differs from self-consistent HSE06 by 0.2% in the energy for each area, +0.05 eV (+0.6%) in the ionisation energy and +0.13 eV (+2.4%) in the gap."], "doubts": ["Some of these results are doubtful; see the notes after them."], "thickness_at_the_crystal's_density_nm": 1.43, "r²SCAN+rVV10_phase": "Of the 192 bonds that its middle has as cut, it has broken 4, and it has made 0 new. As vectors they lie 0.25 Å from the crystal's, and have 73% of the differences between their lengths. The coordination there is 6.9. So it keeps its phase. It is only metastable, as another film that was found lies 3.20 eV a cell (100 meV per cation) lower in r²SCAN+rVV10, at the same lattice. Of the 160 bonds that that one's middle has as cut, it has broken 19, and it has made 0 new. As vectors they lie 0.38 Å from the crystal's, and have 142% of the differences between their lengths. The coordination there is 6.3. So it has left its phase, as it was cut. Of the compound's crystals that we calculated, each turned and strained to fit, the nearest to its middle is tetragonal (P4₂/nmc), with the atoms a root-mean-square 0.46 Å off, and the next is polar orthorhombic (Pca2₁), at 0.61 Å. That is no close fit.", "energies": {"about": "The film's energy over that of its crystal, for the area of its two faces, so it's their mean.", "surface_energy_J_per_m2": {"r²SCAN+rVV10": 1.901, "r²SCAN": 1.646, "PBEsol": 1.549, "LDA": 1.832, "one-shot HSE06": 1.543, "spread_as_percent_of_the_main_value": 19}, "the_compound's_usual_phase": "monoclinic (P2₁/c)", "the_film's_energy_over_that_phase's_crystal_meV_per_cation": {"r²SCAN+rVV10": 644.7, "r²SCAN": 589.9, "PBEsol": 555.0, "LDA": 614.7, "one-shot HSE06": 572.1}, "its_own_crystal's_part_of_that_meV_per_cation": {"r²SCAN+rVV10": 94.5, "r²SCAN": 113.7, "PBEsol": 106.7, "LDA": 84.5, "one-shot HSE06": 125.5}}, "r²SCAN+rVV10_stress": {"about": "The film's stress beyond its crystal's, as the mean of its two faces. It's positive where a face would shrink, and x is along the cell's first axis.", "surface_stress_N_per_m": {"xx": 1.49, "yy": 8.82, "xy": 0.1}}, "levels_eV": {"the_top's_vacuum_over_the_bottom's": {"r²SCAN+rVV10": 0.0, "r²SCAN": 0.0, "PBEsol": 0.0, "LDA": 0.0}, "about_the_edges": "Against the vacuum beside each face. The film's own edges are its last filled and first empty levels, wherever in the film they lie. The crystal's edges are those of the bulk, placed by the mean potential at the middle layers' cations, so they leave out surface states and confinement.", "the_film's_own_edges": {"r²SCAN+rVV10": {"top": {"ionisation_energy": 6.26, "electron_affinity": 2.61}, "bottom": {"ionisation_energy": 6.26, "electron_affinity": 2.61}, "gap": 3.65}, "one-shot HSE06": {"top": {"ionisation_energy": 7.01, "electron_affinity": 2.15}, "bottom": {"ionisation_energy": 7.01, "electron_affinity": 2.15}, "gap": 4.86}}, "the_crystal's_edges": {"r²SCAN+rVV10": {"top": {"ionisation_energy": 7.22, "electron_affinity": 2.41}, "bottom": {"ionisation_energy": 7.22, "electron_affinity": 2.41}, "gap": 4.81}, "one-shot HSE06": {"top": {"ionisation_energy": 7.92, "electron_affinity": 1.91}, "bottom": {"ionisation_energy": 7.92, "electron_affinity": 1.9}, "gap": 6.01}}}, "r²SCAN+rVV10_structure": {"about": "Coordinations are Hoppe's effective ones, with their weighted bond lengths. An anion's charge is Bader's, with its hydrogens'. A face's anions are those down to 1.2 Å under its outer layer of cations.", "space_group_within_0.05_A": "P-1", "its_cut_leaves_two_like_faces": true, "the_crystal": {"coordination": 6.7, "bond_A": 2.15, "bader_charge_e": 2.68, "anions": ["16 O on 4 cations at 2.22 Å, -1.34 e"]}, "layers_of_cations_from_the_top": {"coordination": [5.5, 6.3, 7.1, 6.8, 6.8, 7.1, 6.3, 5.5], "bond_A": [2.123, 2.131, 2.175, 2.155, 2.155, 2.174, 2.131, 2.125], "bader_charge_e": [2.61, 2.65, 2.69, 2.68, 2.68, 2.68, 2.65, 2.61]}, "spacings_between_them_A": [1.514, 1.949, 1.743, 1.834, 1.743, 1.949, 1.513], "their_changes_from_the_crystal's_percent": [-15.4, 8.9, -2.6, 2.4, -2.7, 8.9, -15.5], "each_face's_anions_and_any_foreign_ones_inside": {"top": ["2 O on 2 cations at 2.05 Å, -1.25 e", "6 O on 3 cations at 2.16 Å, -1.31 e"], "bottom": ["2 O on 2 cations at 2.05 Å, -1.25 e", "6 O on 3 cations at 2.16 Å, -1.31 e"]}, "cell_A": [[10.361, 0.0, 0.0], [0.0, 7.16, 0.0], [0.0, 0.0, 27.7]], "fractional_positions": {"O": "0.9490 0.5007 0.7481; 0.4490 0.5007 0.7481; 0.1553 0.9816 0.7344; 0.6554 0.9815 0.7344; 0.4217 0.0024 0.7253; 0.9217 0.0023 0.7253; 0.6683 0.5048 0.7204; 0.1683 0.5049 0.7204; 0.9011 0.7182 0.6655; 0.4011 0.7183 0.6655; 0.9013 0.2860 0.6654; 0.4013 0.2861 0.6654; 0.1504 0.2298 0.6599; 0.6503 0.2298 0.6599; 0.1517 0.7700 0.6582; 0.6517 0.7699 0.6582; 0.3514 0.0048 0.6032; 0.8514 0.0048 0.6032; 0.1084 0.5001 0.6019; 0.6084 0.5001 0.6019; 0.3629 0.4960 0.5915; 0.8629 0.4960 0.5915; 0.5943 0.9997 0.5868; 0.0943 0.9997 0.5868; 0.1474 0.2606 0.5346; 0.6474 0.2606 0.5346; 0.3975 0.7684 0.5330; 0.8975 0.7683 0.5330; 0.3952 0.2317 0.5320; 0.8952 0.2317 0.5320; 0.1456 0.7424 0.5307; 0.6456 0.7425 0.5307; 0.1035 0.0087 0.4693; 0.6035 0.0087 0.4693; 0.3538 0.5198 0.4679; 0.8539 0.5197 0.4679; 0.3517 0.9835 0.4668; 0.8517 0.9834 0.4668; 0.1017 0.4908 0.4652; 0.6017 0.4908 0.4652; 0.1549 0.7518 0.4130; 0.6548 0.7518 0.4130; 0.8861 0.2557 0.4083; 0.3861 0.2558 0.4083; 0.1406 0.2508 0.3979; 0.6406 0.2509 0.3979; 0.8978 0.7465 0.3967; 0.3978 0.7465 0.3967; 0.0970 0.9813 0.3415; 0.5970 0.9814 0.3415; 0.0986 0.5212 0.3401; 0.5986 0.5213 0.3401; 0.8476 0.4656 0.3344; 0.3476 0.4657 0.3344; 0.3477 0.0331 0.3344; 0.8477 0.0330 0.3344; 0.0803 0.2467 0.2794; 0.5803 0.2469 0.2794; 0.3275 0.7496 0.2744; 0.8275 0.7495 0.2744; 0.0939 0.7679 0.2655; 0.5939 0.7681 0.2655; 0.2998 0.2503 0.2519; 0.7998 0.2502 0.2519", "Zr": "0.0295 0.2692 0.7219; 0.5296 0.2693 0.7219; 0.2776 0.9993 0.6768; 0.7776 0.9993 0.6768; 0.5004 0.7540 0.5957; 0.0004 0.7540 0.5957; 0.2500 0.5043 0.5304; 0.7500 0.5043 0.5304; 0.4991 0.2469 0.4695; 0.9991 0.2469 0.4695; 0.7487 0.9973 0.4042; 0.2487 0.9973 0.4042; 0.9712 0.7517 0.3231; 0.4712 0.7518 0.3231; 0.2190 0.4823 0.2780; 0.7190 0.4823 0.2779", "Hf": "0.0366 0.7425 0.7199; 0.5366 0.7425 0.7199; 0.2526 0.5000 0.6558; 0.7526 0.4999 0.6558; 0.5021 0.2464 0.5962; 0.0021 0.2465 0.5962; 0.7512 0.9980 0.5357; 0.2512 0.9980 0.5357; 0.9979 0.7533 0.4642; 0.4979 0.7533 0.4642; 0.2469 0.5046 0.4037; 0.7469 0.5047 0.4037; 0.9963 0.2513 0.3440; 0.4963 0.2514 0.3440; 0.2124 0.0086 0.2799; 0.7124 0.0086 0.2799"}}, "notes_on_the_results": {"doubts": ["Any faces with which it leaves its phase are passed over, so its faces needn't be those that it has at other thicknesses.", "No barrier towards the lower film was calculated, so this one may only rest on a shoulder on the way there."]}, "run_times": ["a crystal's r²SCAN+rVV10 relaxation in VASP, with steps from PET-MAD, 6 runs (12 to 24 atoms): 246 to 776 s each on 16 vCPUs (AMD EPYC, Intel Xeon).", "a search of the faces with the learned potential PET-MAD, 5 runs (48 to 96 atoms): 225 to 1,076 s each on 16 vCPUs (AMD EPYC, Intel Xeon).", "a film's r²SCAN+rVV10 relaxation in VASP, with steps from PET-MAD, 14 runs (48 to 96 atoms): 523 to 2,258 s each on 16 vCPUs (AMD EPYC, Intel Xeon).", "relaxations with the learned potential PET-MAD, 8 runs (48 to 96 atoms): 79 to 244 s each on 8 vCPUs (AMD EPYC, Intel Xeon).", "a film's single points in VASP, in r²SCAN+rVV10, r²SCAN, PBEsol and the LDA, with Bader's charges by critic2 (96 atoms): 2,329 s on 16 vCPUs (AMD EPYC).", "a film's one-shot HSE06 single point in VASP, after one in r²SCAN+rVV10 (96 atoms): 2,366 s on 32 vCPUs (AMD EPYC).", "a crystal's single points in VASP, in r²SCAN+rVV10, r²SCAN, PBEsol and the LDA, with Bader's charges by critic2 (24 atoms): 468 s on 8 vCPUs (Intel Xeon).", "a crystal's one-shot HSE06 single point in VASP, after one in r²SCAN+rVV10 (24 atoms): 353 s on 16 vCPUs (AMD EPYC).", "a crystal's single points in VASP, in r²SCAN+rVV10, r²SCAN, PBEsol and the LDA, with Bader's charges by critic2, 2 runs (12 atoms): 173 to 322 s each on 16 vCPUs (AMD EPYC).", "a crystal's one-shot HSE06 single point in VASP, after one in r²SCAN+rVV10, 2 runs (12 atoms): 121 to 210 s each on 8 vCPUs (AMD EPYC, Intel Xeon)."]}